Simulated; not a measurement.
{"formula": "CaMo2O4", "space_group": "Cm", "property": "effective masses", "method": {"name": "r²SCAN+U without spin–orbit coupling or phonons, as the bare bands' conductivity masses, averaged over each edge's carriers at 300 K", "program": "The DFT code and BoltzTraP2 26.3.1"}, "notes": ["A carrier's mass is the harmonic mean over directions.", "The distance to the next band is the least at one k-point, among the states within 0.1 eV of the edge.", "A density-of-states mass is that of one band with both spins which would hold as many carriers.", "The moments are held in their order, which a real crystal may have lost at 300 K. Another order, even of nearly the same energy, can halve or double a heavy mass.", "Values are capped at 50 mₑ. A heavier mass is only rough, and the interpolation's noise can make it far too light.", "These masses can depend strongly on the U, and with the same U two codes differed by a quarter in one of our tests. Real carriers in such a crystal may hop as small polarons, which are left out.", "Coordinates of k are in the reciprocal axes of the conventional cell.", "The remaining notes are on the crystal's structure and ground state.", "The gap in r²SCAN+U may be too narrow, but a U on Mo or W can also open a gap in a crystal that is really a metal.", "r²SCAN+U can choose the wrong magnetic order, or give one to a crystal that really has none."], "caution": "Some of these results are doubtful; see the notes after them.", "values": {"electron_mass_mₑ": 5.2, "electron_masses_by_direction_mₑ": {"along b": 1.8, "along a": 39, "normal to the ab plane": "over 50"}, "electron_density_of_states_mass_mₑ": 5.6, "effective_density_of_conduction_states_at_300_K_per_cm3": 3.3e+20, "conduction_bottom_at": "zone-boundary point k = (0.5, 0.5, 0)", "distance_to_the_next_conduction_band_of_its_spin_eV": 0.41, "distance_to_the_conduction_bottom_of_the_other_spin_eV": 0.33, "hole_mass_mₑ": 4.5, "hole_masses_by_direction_mₑ": {"along b": 1.9, "along a": 8.0, "normal to the ab plane": "over 50"}, "hole_density_of_states_mass_mₑ": 3.1, "effective_density_of_valence_states_at_300_K_per_cm3": 1.4e+20, "valence_top_at": "zone-boundary point k = (0, 0, 0.5)", "distance_to_the_next_valence_band_of_its_spin_eV": 0.13, "distance_to_the_valence_top_of_the_other_spin_eV": 0.19}, "structure": {"cell": {"a": 10.279, "b": 6.801, "c": 15.698, "beta": 77.04}, "sites": [["Ca", "2a", 0, 0, 0], ["Ca", "2a", 0.0331, 0, 0.6237], ["Ca", "2a", 0.0341, 0, 0.3769], ["Ca", "2a", 0.3461, 0, 0.7173], ["Ca", "2a", 0.6826, 0, 0.0438], ["Ca", "2a", 0.6966, 0, 0.2903], ["Mo", "2a", 0.1993, 0, 0.1689], ["Mo", "2a", 0.3673, 0, 0.3341], ["Mo", "2a", 0.2981, 0, 0.9822], ["Mo", "2a", 0.5326, 0, 0.5002], ["Mo", "2a", 0.6945, 0, 0.6657], ["Mo", "2a", 0.8466, 0, 0.8365], ["Mo", "4b", 0.093, 0.2555, 0.8354], ["Mo", "4b", 0.2846, 0.25, 0.5], ["Mo", "4b", 0.4463, 0.2534, 0.1686], ["O", "2a", -0.003, 0, 0.2399], ["O", "2a", 0.1812, 0, 0.888], ["O", "2a", 0.2042, 0, 0.4454], ["O", "2a", 0.4016, 0, 0.0911], ["O", "2a", 0.3291, 0, 0.574], ["O", "2a", 0.5285, 0, 0.2193], ["O", "2a", 0.5279, 0, 0.7724], ["O", "2a", 0.7369, 0, 0.4278], ["O", "2a", 0.6464, 0, 0.9058], ["O", "2a", 0.8643, 0, 0.555], ["O", "2a", 0.8489, 0, 0.1258], ["O", "2a", 1.0505, 0, 0.7633], ["O", "4b", 0.1386, 0.187, 0.0754], ["O", "4b", 0.1005, 0.3081, 0.5894], ["O", "4b", 0.2811, 0.3088, 0.7471], ["O", "4b", 0.2663, 0.1894, 0.2601], ["O", "4b", 0.4686, 0.19, 0.4072], ["O", "4b", 0.3985, 0.2701, 0.9252]], "relaxed_in": "r²SCAN+U (U = 2.7 eV on Mo)", "starting_structure": "a calculated one from the Materials Project"}, "ground_state": {"method": "r²SCAN+U", "program": "dft", "energy_above_hull_meV_per_atom": 66, "magnetic_order": "ferrimagnetic"}, "notes_on_the_results": {"notes": ["Electrons, whose edge lies at the zone-boundary point k = (0.5, 0.5, 0): 1.82 mₑ along b, 39.2 along a and 1600 normal to the ab plane, with a harmonic mean of 5.22. Their density-of-states mass, that of one band with both spins which would hold as many carriers as all their valleys do, is 5.58 mₑ. At the edge's own wavevector, the next band of its spin lies 0.54 eV higher. Among the states within 0.1 eV of the edge, that vertical distance falls to about 0.41 eV. The other spin's edge lies about 0.33 eV higher.", "Holes, whose edge lies at the zone-boundary point k = (0, 0, 0.5): 1.91 mₑ along b, 7.95 along a and 62 normal to the ab plane, with a harmonic mean of 4.51. Their density-of-states mass, that of one band with both spins which would hold as many carriers as all their valleys do, is 3.14 mₑ. At the edge's own wavevector, the next band of its spin lies 0.36 eV lower. Among the states within 0.1 eV of the edge, that vertical distance falls to about 0.13 eV. The other spin's edge lies about 0.19 eV lower.", "HSE06 puts the conduction bottom at zone-boundary point k = (1, 0, 0.5), so the electrons' masses may differ from these.", "The remaining notes are on the crystal's structure and ground state.", "The crystal's relaxation moved far from the starting structure.", "The crystal lies 66 meV per atom above another structure of this formula, one from the Materials Project in space group Pnma.", "A U works against bonds between atoms of Mo or W, and favours moments in their place. In this crystal, atoms of Mo or W have moments, and their polyhedra share edges or faces. Not all such neighbours really bond. But if these do, their moments, their couplings and the gap may be false, and a form with shorter bonds may be more stable. An oxide may also seem much more stable than it is: of 36 with such moments, the U lowered the energy above the hull in 28, and by over 100 meV per atom in 11."], "on_the_method": {"known_error": "We have no test on magnets or on bands as narrow as its electrons' and holes', whose masses depend strongly on the functional and the U, and whose real carriers often hop as small polarons."}}, "run_times": {"this_property": ["r²SCAN+U single point with band energies, 7 runs (42 atoms, 72 k-points, spin-polarised): from 1.8 min (bands at 32 k-points) to 10 min (bands at 160 k-points) on 16 vCPUs, summing to 42 min.", "BoltzTraP2, band interpolation and Boltzmann transport (42 atoms, 12 bands, 450 irreducible k-points): 5 s on 4 vCPUs (AMD EPYC).", "Together these used 11 vCPU-hours."]}}